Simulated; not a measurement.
{"formula": "ScNiCu2", "space_group": "I-4m2", "property": "relaxed structure and formation energy", "method": {"name": "r²SCAN", "program": "dft", "known_error": "On alloys and other crystals with few anions or none in our tests, it missed measured formation enthalpies by 0.05 eV per atom and volumes by 1.5% on average. Its competing phases and elements may have used any of our builds. Put on one zero, their energies agreed within 0.13 meV per atom in nine of ten, but about one magnetic run in fifty ended in another state."}, "notes": ["A learned potential took the relaxation's first steps, and DFT finished it. No distortion of lower symmetry was looked for, except any that an order of spins or orbitals brings, so the crystal may be unstable against one.", "The hull is built from a list of measured and predicted phases of these elements, in the same method. Most of those were relaxed by a learned potential and then loosely by DFT, which in a few left the potential's cell as it was.", "In our tests the cohesive energies of 22 transition metals missed by 0.4 eV per atom on average, and a compound carries its elements' errors in proportion.", "The states at the Fermi level are averaged over about 0.1 eV.", "A label such as Cu1 counts that element's sites, in the structure's order.", "The formation energy is relative to hcp Sc (ferromagnetic in r²SCAN, unlike the real metal; the moments lower that metal by about 40 meV per Sc atom), ferromagnetic fcc Ni and fcc Cu."], "values": {"formation_energy_eV_per_atom": -0.22, "energy_above_hull_meV_per_atom": 88, "cohesive_energy_eV_per_atom": 4.34, "band_gap_eV": 0.0, "states_at_fermi_level_per_eV_per_atom": 0.4, "unenhanced_sommerfeld_coefficient_mJ_per_K2_per_mol_of_atoms": 0.95, "density_g_per_cm3": 7.22, "volume_Å3_per_atom": 13.26, "magnetic_order": "none", "dimensions_of_bonding": 3, "is_polar": false, "nearest_neighbours_Å": {"Ni–Cu": 2.64, "Sc–Cu": 2.64}, "neighbours": {"Sc": "8 Cu (4 at 2.64 and 4 at 2.66 Å) and 4 Ni at 2.66 Å [cuboctahedron]", "Ni": "8 Cu (4 at 2.64 and 4 at 2.66 Å) and 4 Sc at 2.66 Å [cuboctahedron]", "Cu1": "4 Sc at 2.64 Å, 4 Ni at 2.66 Å and 4 Cu at 2.66 Å [cuboctahedron]", "Cu2": "4 Ni at 2.64 Å, 4 Sc at 2.66 Å and 4 Cu at 2.66 Å [cuboctahedron]"}, "shortest_distances_of_other_pairs_Å": {"Sc–Sc": 3.74, "Ni–Ni": 3.74}, "lowest_mixture_of_other_formulas": [{"formula": "Sc2Cu7", "space_group": "C2/m", "share_of_atoms": 0.5, "formation_energy_eV_per_atom": -0.219, "structure_is_from": "our own calculations"}, {"formula": "ScNi2", "space_group": "Fd-3m", "share_of_atoms": 0.25, "formation_energy_eV_per_atom": -0.488, "structure_is_from": "the Materials Project"}, {"formula": "Sc2Ni3Cu4", "space_group": "Fmmm", "share_of_atoms": 0.25, "formation_energy_eV_per_atom": -0.309, "structure_is_from": "Alexandria"}], "energy_above_that_mixture_meV_per_atom": 88}, "structure": {"cell": {"a": 3.737, "c": 7.596}, "sites": [["Sc", "2a", 0, 0, 0], ["Ni", "2c", 0, 0.5, 0.25], ["Cu", "2b", 0, 0, 0.5], ["Cu", "2d", 0, 0.5, 0.75]], "relaxed_in": "r²SCAN", "before_relaxation": {"source": "a calculated one from the Alexandria database", "space_group": "I-4m2", "cell": {"a": 3.783, "c": 7.663}, "sites": [["Sc", "2a", 0, 0, 0], ["Ni", "2c", 0, 0.5, 0.25], ["Cu", "2b", 0, 0, 0.5], ["Cu", "2d", 0, 0.5, 0.75]]}}, "notes_on_the_results": {"notes": ["Another structure of this formula, one from Alexandria in space group I4/mmm, lies 30 meV per atom below the crystal. That structure has a formation energy of −0.251 eV per atom and 13.2 Å³ per atom, and is listed with 4 atoms in its primitive cell. On its own mesh of k-points, that structure's gap is zero in r²SCAN.", "No lower state came from starting with parallel or opposed spins."]}, "run_times": {"relaxation_and_ground_state": ["The learned potential PET-OMat, first guess at the structure, which DFT may not use (4 atoms): 7 s on 4 vCPUs (Intel Xeon).", "r²SCAN single point, 8 runs: from 8 s (4 atoms, 200 k-points, spin-polarised) to 36 s (8 atoms, 300 k-points, spin-polarised, light settings) on 4 vCPUs (Intel Xeon), summing to 2.6 min.", "r²SCAN relaxation (4 atoms, 800 k-points, 7 steps): 15 s on 4 vCPUs (Intel Xeon).", "r²SCAN relaxation (4 atoms, 3,888 k-points, 5 steps): 27 s on 16 vCPUs (Intel Xeon).", "r²SCAN single point with band energies (4 atoms, 864 k-points, bands at 336 k-points): 23 s on 4 vCPUs (Intel Xeon).", "Together these used 20 vCPU-minutes."]}}